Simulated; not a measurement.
{"formula": "Zr4SnC3", "space_group": "P6_3/mmc", "property": "Mössbauer parameters", "of": {"nucleus": "119Sn"}, "method": {"name": "r²SCAN", "program": "dft", "known_error": "In our tests its isomer shifts missed 27 measured ones by 0.12 mm/s on average, and its splittings were typically a quarter off, and too large for tin(II)."}, "notes": ["The parameters are for atoms at rest. Velocities are for the γ ray of 23.87 keV. The splitting has the sign of eQVzz, for the excited level's tabulated quadrupole moment Q of −132 mb (Stone, IAEA, INDC(NDS)-0833, 2021).", "The isomer shift is against CaSnO₃ or SnO₂, from the density at the nucleus by a straight line that is fitted to the measured shifts of 27 sites. How well it ranks similar crystals hasn't been tested.", "Spin–orbit coupling is left out, which can move the gradients at and beside Sn. In our tests it moved some heavy elements' by next to nothing, and Bi's in Bi₂Se₃ by over half."], "values": {"sites": {"Sn": {"isomer_shift_mm_per_s": 2.07, "quadrupole_splitting_mm_per_s": 2.57, "Vzz_1e21_V_per_m2": -31.0, "asymmetry": 0, "Vzz_axis": "along c"}}}, "structure": {"cell": {"a": 3.367, "c": 25.408}, "sites": [["Zr", "4e", 0, 0, 0.1543], ["Zr", "4f", "1/3", "2/3", 0.0513], ["Sn", "2c", "1/3", "2/3", 0.25], ["C", "2a", 0, 0, 0], ["C", "4f", "1/3", "2/3", 0.6089]], "relaxed_in": "r²SCAN", "starting_structure": "a guess, made by putting other elements into another crystal's structure, and relaxing or resizing it with learned potentials"}, "ground_state": {"method": "r²SCAN", "program": "dft", "energy_above_hull_meV_per_atom": 0, "magnetic_order": "none"}, "notes_on_the_results": {"notes": ["By Löwdin's projections, Sn's valence shell holds 1.46 s and 2.88 p electrons, of which the p orbital along the axis of Vzz holds 1.22 electrons, and the two across it 0.83 each on average. These counts move charge from anions to cations, so they compare only between sites with like neighbours, and to about 0.03 electron. In our tests such counts followed large changes of a gradient, but not always those of about 10%. In a few test crystals an s electron was worth about +3.6 mm/s of shift, and a p electron −0.4."]}, "run_times": {"this_property": ["r²SCAN single point with electric field gradients (16 atoms, 1,083 k-points): 11 s on 16 vCPUs (AMD EPYC).", "r²SCAN single point with electric field gradients (16 atoms, 450 k-points): 21 s on 4 vCPUs (AMD EPYC).", "r²SCAN single point (16 atoms, 450 k-points): 36 s on 4 vCPUs (AMD EPYC).", "Together these used 6.7 vCPU-minutes."]}}